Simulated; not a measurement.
{"formula": "TlPt(PO4)2", "space_group": "R-3", "property": "magnetic ground state among collinear orders", "method": {"name": "r²SCAN", "program": "dft", "known_error": "On oxides and halides that come out as metals without a U in our tests, it told rightly whether a magnet has a net moment or is an antiferromagnet in 25 of 44, and gave moments to 32 of 38 that have no magnetic order. Its competing phases and elements may have used any of our builds. Put on one zero, their energies agreed within 0.13 meV per atom in nine of ten, but about one magnetic run in fifty ended in another state."}, "notes": ["The moments are spins alone, and a site's is that within a sphere whose radius is about 0.4 of its atom's shortest bond.", "A label such as O1 counts that element's sites, in the structure's order.", "The values with spin–orbit coupling rest on a further run, with no atom moved and the spins started along c. All the others leave it out.", "Without a U, r²SCAN can turn an insulating oxide or halide with moments into a metal.", "r²SCAN can give a metal moments that are too large, or that the real one lacks, and can choose the wrong order."], "caution": "Some of these results are doubtful; see the notes after them.", "values": {"magnetic_order": "ferromagnetic", "kind_of_order_is_decided_in_this_method": true, "net_moment_μB_per_formula_unit": 0.96, "magnetisation_T": 0.072, "site_moments_μB": {"Tl": 0.14, "Pt": 0.11, "O1": 0.15, "O2": 0.03}, "spin_polarisation_at_fermi_level_percent": -58, "with_spin_orbit": {"sizes_of_spin_moments_μB": {"O": {"from": 0.02, "to": 0.13}}, "net_spin_moment_μB_per_formula_unit": 0.72}, "without_it_on_the_same_k_points": {"sizes_of_spin_moments_μB": {"O": {"from": 0.03, "to": 0.15}}, "net_spin_moment_μB_per_formula_unit": 0.95}, "list_of_orders": [{"order": "parallel spins", "energy_meV_per_magnetic_atom": 0}, {"order": "parallel spins (0.2 μB on only half of the O)", "energy_meV_per_magnetic_atom": 7.2}, {"order": "no moments", "energy_meV_per_magnetic_atom": 19.3}]}, "structure": {"cell": {"a": 4.728, "c": 24.111}, "sites": [["Tl", "3a", 0, 0, 0], ["Pt", "3b", 0, 0, 0.5], ["P", "6c", 0, 0, 0.2365], ["O", "6c", 0, 0, 0.2996], ["O", "18f", 0.0148, 0.3643, 0.8828]], "relaxed_in": "r²SCAN", "starting_structure": "a calculated one from the Alexandria database"}, "ground_state": {"method": "r²SCAN", "program": "dft", "energy_above_hull_meV_per_atom": 80}, "notes_on_the_results": {"notes": ["By their coarse meshes of k-points, the list's energies can be several meV off.", "The polarisation is averaged over about 0.1 eV, and is negative since it favours the minority spin.", "This is the lowest state found from nine collinear starts. The list's distances and energies, per Pt, are from rougher runs with fewer k-points, on the structure relaxed from parallel spins. With the two compared states relaxed and with the full k-points, the best other state lies 11.7 meV per Pt higher.", "The ground state's Fermi level lies about 0.4 eV below a gap of about 2.3 eV, with 1 hole between them for every 12 atoms. The majority spin has a gap of 2.71 eV, with the Fermi level within 0.05 eV of its lower edge.", "Spin–orbit coupling takes the ground state's density of states at the Fermi level from 0.35 to 0.43 per eV per atom."]}}